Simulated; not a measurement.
{"formula": "Hf2ON2", "space_group": "P1", "property": "orbital make-up of the electronic states", "method": {"name": "r²SCAN, with Löwdin's projections of the states", "program": "our DFT code", "known_error": "In our tests on 61 crystals, our DFT code and VASP agreed within 0.05 eV on a centre and 1 point on a share nine times in ten, but another choice of orbitals often changes a share by 10 to 60% of itself, and typically moves a centre by 0.1 eV, or by 0.3 for an early metal's d and 0.7 for a metal's p."}, "notes": ["Our DFT code projects the states on free atoms' orbitals, made orthogonal by Löwdin's method, and our own script averages over energy, so counts and shares are approximate.", "A shell's centre is the mean energy of the middle 80% of its filled states, over all its element's atoms, and its marks are the means around their 10% and 90% points. Its count includes its share of the bonds, so a formally empty shell has one too.", "What a shell has below the lowest energy that is counted, as in the 2s bands of N, O and F, is left out, so its count can be short.", "Energies are from the valence-band top, and states are counted down to −12 eV. A shell may have gaps between its marks, so its centre is a mean and needn't be a level. Weight in a distant band can pull a mark far out, and the centre too.", "The shares of the highest filled and the lowest empty state are means over any states that are degenerate with them. Those within 0.3 eV can differ, since a flatter band nearby can outweigh that state.", "The rest of the states lies in shells that aren't named, such as most elements' outer s, or in no orbital, as between the atoms. Most metals' empty p shells aren't projected on, so their neighbours' counts and shares take in part of that weight.", "These states are calculated without spin–orbit coupling, which would split Hf 5d.", "The remaining notes are on the crystal's structure and ground state.", "The gap in r²SCAN is typically 20 to 30% too narrow, by our tests."], "caution": "The crystal's structure or ground state is in some doubt; see the notes after the results.", "values": {"filled_shells": {"Hf 5d": {"electrons_per_atom": 1.9, "centre_eV": -3.4, "lower_mark_eV": -5.3, "upper_mark_eV": -1.3}, "O 2p": {"electrons_per_atom": 5.0, "centre_eV": -4.18, "lower_mark_eV": -5.5, "upper_mark_eV": -1.8}, "N 2p": {"electrons_per_atom": 4.2, "centre_eV": -2.25, "lower_mark_eV": -4.3, "upper_mark_eV": -0.6}}, "shares_within_0.3_eV_of_the_valence_band_top_percent": {"N 2p": 81, "Hf 5d": 10, "O 2p": 5, "the rest": 5}, "shares_within_0.3_eV_of_the_conduction_band_bottom_percent": {"Hf 5d": 89, "N 2p": 7, "O 2p": 2, "the rest": 3}, "shares_of_the_highest_filled_state_percent": {"N 2p": 84, "Hf 5d": 7, "O 2p": 5, "the rest": 4}, "shares_of_the_lowest_empty_state_percent": {"Hf 5d": 91, "N 2p": 6, "O 2p": 1, "the rest": 2}}, "structure": {"cell": {"a": 8.696, "b": 8.695, "c": 8.701, "alpha": 109.56, "beta": 109.46, "gamma": 109.19}, "sites": [["Hf", "1a", 0, 0, 0], ["Hf", "1a", 0.0008, 0.4914, 0.4952], ["Hf", "1a", 0.0352, 0.7178, 0.2489], ["Hf", "1a", 0.2148, 0.1774, 0.4605], ["Hf", "1a", 0.245, 0.4578, 0.2204], ["Hf", "1a", 0.2533, 0.9574, 0.7152], ["Hf", "1a", 0.2864, 0.7607, 0.9667], ["Hf", "1a", 0.4645, 0.2104, 0.1856], ["Hf", "1a", 0.5008, 0.9369, 0.4367], ["Hf", "1a", 0.5074, 0.4354, 0.9271], ["Hf", "1a", 0.5362, 0.7186, 0.7429], ["Hf", "1a", 0.7152, 0.6783, 0.473], ["Hf", "1a", 0.74, 0.4653, 0.7131], ["Hf", "1a", 0.7601, 0.9779, 0.215], ["Hf", "1a", 0.7947, 0.2529, 0.9665], ["Hf", "1a", 0.9599, 0.2149, 0.6832], ["O", "1a", 0.0276, 0.5007, 0.771], ["O", "1a", 0.2183, 0.2021, 0.7306], ["O", "1a", 0.2302, 0.6878, 0.1609], ["O", "1a", 0.4872, 0.4762, 0.1755], ["O", "1a", 0.5146, 0.6919, 0.9967], ["O", "1a", 0.5175, 0.1945, 0.9502], ["O", "1a", 0.7722, 0.9303, 0.4576], ["O", "1a", 0.9795, 0.7493, 0.4805], ["N", "1a", 0.0168, 0.4604, 0.2546], ["N", "1a", 0.029, 0.2323, 0.9449], ["N", "1a", 0.2064, 0.9539, 0.9406], ["N", "1a", 0.269, 0.2428, 0.2661], ["N", "1a", 0.282, 0.7242, 0.7058], ["N", "1a", 0.2946, 0.9729, 0.4887], ["N", "1a", 0.4765, 0.4342, 0.6744], ["N", "1a", 0.4808, 0.7059, 0.4833], ["N", "1a", 0.5206, 0.0052, 0.2272], ["N", "1a", 0.7093, 0.1929, 0.6785], ["N", "1a", 0.7215, 0.4238, 0.4407], ["N", "1a", 0.7319, 0.0024, 0.9775], ["N", "1a", 0.7804, 0.51, 0.989], ["N", "1a", 0.7987, 0.7389, 0.7478], ["N", "1a", 0.9749, 0.919, 0.2021], ["N", "1a", 0.9899, 0.238, 0.4498]], "relaxed_in": "r²SCAN", "starting_structure": "a calculated one from the Materials Project"}, "ground_state": {"method": "r²SCAN", "program": "our DFT code", "energy_above_hull_meV_per_atom": 5, "magnetic_order": "none"}, "notes_on_the_results": {"notes": ["The remaining notes are on the crystal's structure and ground state.", "The crystal lies 5 meV per atom above another structure of this formula, one from the Materials Project in space group P1 too but with its atoms arranged differently."]}, "run_times": {"this_property": ["Our DFT code, r²SCAN single point with density of states (40 atoms, 4×4×4 k-mesh, 8×8×8 k-mesh for the density of states): 14 min on 16 vCPUs (AMD EPYC)."]}}